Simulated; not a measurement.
{"film": "amorphous Ga–Zn oxide (Ga:Zn = 1:1)", "defect": "one H in an oxygen vacancy", "method": "Plane-wave PAW DFT in VASP 6.6.1, with the potentials In_d, Ga_d_GW, Zn, O and H, at 450 eV, in a periodic amorphous cell of about 72 metal atoms, made self-consistent at the one k-point (¼, ¼, ¼). Each run begins with a rough one in PBEsol, which in a charged cell gives a BRMIX warning, as it starts from neutral atoms. Every run is a single point at a structure that r²SCAN relaxed in our DFT code, in a cell that a learned potential had quenched. A defect's structure is a minimum from a search about one site. It needn't be the lowest there, nor its charge the stable one. The cell has one defect for about 100 O, and a uniform background cancels any charge. Its O are matched to the perfect film's by the least movement, which also names any vacant site, and a distance from the defect is from the nearest of that site and its H. r²SCAN and LAK are meta-GGAs, and HSE06 is a screened hybrid. A shift is a core electron's binding energy, as XPS sees it, less its element's mean in the perfect cell. An initial-state shift has no hole, and is that of the depth of r²SCAN's 1s level, for the metals too. A shift with the hole comes from the cost in total energy of taking an electron from one atom's O 1s, In 3d, Ga 2p or Zn 2p shell and out of the cell, while the valence electrons relax, without spin, and the atoms and the other core electrons are held. That cost less the 1s level's depth is set against its mean over eight O, or two atoms of that metal, drawn at random from the perfect cell, and the difference is added to the initial-state shift. A defect's cell is aligned with the perfect one on the levels of the half of the atoms that lie furthest from the defect. The atoms described are any hydroxyl's O, the nearest metal to any H on metal and, where electrons are trapped, the nearby metal or pair of metals whose spheres gain most s electrons in r²SCAN. Beside an H, those must also match the metals that hold the electrons in our DFT code. If that leaves no O or no metal, the most changed one is added, which is that within 4 Å whose 1s level the defect moves most, up or down. In, Ga and Zn count as bonded to O within 2.65, 2.35 and 2.5 Å, and to H within 2.45, 2.2 and 2.25, and H to O within 1.3.", "film's_making": "The film is modelled by 8 cubic, periodic and stoichiometric cells of 162 atoms, with no surface and no hydrogen of their own. A learned potential cooled each from a melt, at 10 K/ps from 1,900 to 700 K, at no pressure. r²SCAN relaxed the cells to zero pressure, though a cube keeps a shear stress of about 1 GPa, and aged them: it put a vacancy (neutral, and +2) or a proton at each O, or a hydride beside each metal atom, relaxed, undid that and relaxed again, and kept any form that was over 0.04 eV lower with no O–O or metal–metal bond. A wider search can still find lower ones. A sputtered or ALD film isn't made so, and its structure may differ.", "known_errors": "An initial-state shift can have the wrong sign beside a defect: in our first 450 or so defects, r²SCAN's hole added 0.4 to 1.0 eV at a hydroxyl, and took 0.3 to 1.0 eV from a metal with trapped electrons, 0.2 ± 0.1 from a hydride's metal and 0.1 ± 0.2 from an O beside a vacancy. Beside a charged defect that was alone, with no free carriers, the shifts would be roughly 0.2 eV higher for each positive charge and lower for each negative one, which can be 100% of them, and that isn't added. The few drawn atoms leave the zero of the shifts with a hole unsure by about 0.04 eV, or 8% of a shift of 0.5 eV. In five defects' cells, a cutoff of 600 eV or four k-points moved r²SCAN's shifts by at most 0.01 eV, or 2% of their mean size. Between gases, such shifts were within about 5% of those of PySCF with all electrons, though each metal had only two or three gases. No larger cell was tried, and no second code has repeated a film.", "lab_check": "Against hydroxyls' measured O 1s shifts in eight crystalline hydroxides and oxyhydroxides, r²SCAN's were 14% (0.16 eV) off on average, mostly too small, which passes our bar of 25%. LAK's and HSE06's were 12% off. In amorphous InGaZnO₄, ZnGa₂O₄ and ZnAl₂O₄, seven separations of O 1s from a metal's line, less the same in that metal's own oxide, were 92% (0.23 eV) off in r²SCAN, which misses that bar, though the sources themselves scatter by 0.1 to 0.3 eV. The shifts of metal–metal bonds in GaSe and InSe had the right sign and were 33% too small, but are too few for a test. No shift at a vacancy or a hydride was checked.", "series": "XPS shifts: single H atoms in oxygen vacancies in amorphous Ga–Zn oxide (Ga:Zn = 1:1)", "cell": {"name": "cell 2, site 115", "atoms_with_no_defect": "Ga36 Zn36 O90", "side_Å": 12.53, "film's_density_g/cm³": 5.17}, "charge": "+1", "hydrogen_is": "H on metal", "metals_about_the_vacant_site_in_the_perfect_film": "Ga2Zn", "atoms_within_4_Å_of_the_defect_or_described_below,_by_their_numbers_in_this_cell,_xyz_in_Å": "the vacant site: 0.14 -0.10 -0.79; H 161: 0.00 0.00 0.00; Zn 49: -1.06 -1.19 0.22; O 152: 1.85 0.63 -1.59; Ga 17: 1.88 0.76 0.19; Ga 32: 0.54 0.16 -2.82; Zn 41: -0.56 1.33 2.03; O 103: -1.19 -0.31 -2.91; O 90: 0.95 2.16 1.06; O 119: -1.89 -0.40 1.90; O 121: 2.39 -0.80 1.12; O 149: -0.20 -2.83 0.81; Ga 30: 1.63 -2.57 0.63; O 87: 1.41 -1.34 -3.42; O 156: -2.49 -1.98 -0.86; O 145: 1.99 -2.99 -1.09; Zn 43: -1.89 -2.06 -2.86; O 97: 0.82 1.71 -3.72; O 123: -2.31 2.18 1.74; Zn 40: -2.43 1.15 -3.14; Zn 52: 2.35 2.33 -2.51; Ga 26: 2.78 -2.10 -2.49; Ga 1: -3.35 0.72 1.55; O 135: 3.40 2.02 0.32; O 146: 0.11 -1.47 3.69", "atoms": [{"line": "O 1s of atom 135", "is": "the most changed O within 4 Å", "neighbours_(and_how_many_O_each_metal_has)": "Ga at 1.89 Å (4 O), Ga at 1.90 Å (5 O), Ga at 1.99 Å (4 O)", "from_the_defect_Å": 3.97, "in_the_perfect_film": "Ga at 1.82 Å (4 O), Ga at 1.88 Å (5 O), Zn at 2.00 Å (5 O)", "moved_from_there_Å": 1.06, "initial-state_shift_in_r²SCAN_eV": 0.28, "of_which_the_change_from_the_perfect_film_eV": 1.03, "shift_with_the_hole_eV": {"r²SCAN": 0.29, "LAK": 0.31, "HSE06": 0.33}}, {"line": "Zn 2p of atom 49", "is": "the nearest metal to an H on metal", "neighbours": "O at 1.94, 1.95 and 2.03 Å; H at 1.61 Å; nearest metal Ga at 3.05 Å", "from_the_defect_Å": 1.61, "in_the_perfect_film": "O at 1.93, 1.94, 1.97 and 1.98 Å; nearest metal Zn at 2.92 Å", "moved_from_there_Å": 0.08, "initial-state_shift_in_r²SCAN_eV": 0.4, "of_which_the_change_from_the_perfect_film_eV": 0.31, "shift_with_the_hole_eV": {"r²SCAN": -0.01, "LAK": -0.05, "HSE06": 0.0}}], "other_atoms_within_4_Å": {"columns": "the atom (and its neighbours), its distance from the defect in Å, its initial-state shift in r²SCAN, and the change in that from the perfect film, in eV", "rows": ["O 152 (Ga2Zn, was GaZn2) 2.02 -0.06 0.72", "Ga 17 (4 O and 1 H, was 4 O) 2.03 0.38 0.45", "Ga 32 (4 O) 2.09 -0.36 -0.16", "Zn 41 (4 O) 2.49 0.36 -0.18", "O 103 (GaZn2) 2.52 -0.19 0.09", "O 90 (Ga2Zn2, was Ga2Zn) 2.59 0.63 0.08", "O 119 (Ga2Zn2) 2.71 0.49 -0.32", "O 121 (Ga3) 2.76 0.94 0.07", "O 149 (GaZn2, was GaZn3) 2.95 -0.23 -0.42", "Ga 30 (4 O) 3.11 0.11 -0.08", "O 87 (Ga3) 3.18 0.09 -0.16", "O 156 (GaZn3) 3.23 0.07 0.01", "O 145 (Ga2Zn) 3.44 -0.01 -0.08", "Zn 43 (4 O) 3.50 -0.04 0.14", "O 97 (Ga2Zn) 3.52 -0.58 -0.31", "O 123 (Ga2Zn) 3.62 0.01 -0.14", "Zn 40 (4 O) 3.70 -0.02 -0.14", "Zn 52 (4 O) 3.71 -0.14 0.20", "Ga 26 (4 O) 3.72 0.07 -0.03", "Ga 1 (4 O) 3.76 0.18 -0.17", "O 146 (GaZn2) 3.97 -0.45 -0.17"]}, "initial-state_shifts_in_r²SCAN_of_the_cell's_89_O": {"mean_change_from_the_perfect_film_of_the_13_within_4_Å_eV": 0.03, "greatest_eV": {"here": 0.94, "at_the_same_sites_in_the_perfect_film": 0.87}, "number_over_+0.8_eV": {"here": 2, "at_the_same_sites_in_the_perfect_film": 2}}, "rough_addition_to_the_shifts_beside_the_defect_if_it_were_alone,_with_no_background_or_free_carriers,_as_a_point_charge_in_the_film's_calculated_static_permittivity_eV": 0.25, "mean_seconds_for_one_hole_on_16_vCPUs,_with_the_last_two_starting_from_r²SCAN's_orbitals": {"the start in PBEsol": 208, "r²SCAN": 284, "LAK": 254, "HSE06": 2344}, "run_times": ["r²SCAN ground state, with core levels and field gradients, in VASP, 2 runs (162 atoms): 400 to 708 s each on 16 vCPUs (Intel Xeon).", "single points with a core hole in r²SCAN, then LAK, then HSE06, in VASP, 2 runs (162 atoms): 2,251 to 3,931 s each on 16 vCPUs (AMD EPYC, Intel Xeon).", "LAK ground state, with core levels and field gradients, in VASP (162 atoms): 693 s on 16 vCPUs (Intel Xeon).", "HSE06 ground state, with core levels and field gradients, in VASP (162 atoms): 3,783 s on 16 vCPUs (Intel Xeon)."]}